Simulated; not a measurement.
{"material": "amorphous La₉₂Hf₈ oxynitride with 8% N", "nominal_atomic_percent": {"Hf": 3.22, "La": 37.09, "N": 4.78, "O": 54.91}, "how_its_cells_were_made": "The learned potential PET-MAD-S 1.6 cooled 6 melts of about 99 atoms (starting temperature 3800 to 4300 K) at 89 to 760 K/ps, with its pressure corrected to DFT's, to 45% of their starting temperature, and then to 300 K in a few ps. VASP, in r²SCAN+rVV10 without spin, then relaxed each glass's atoms and volume at 0 K. Springs kept the hot anions from pairing. So fast a quench leaves more disorder than a real glass has, and the composition may really crystallise or unmix.", "cell": "Number 6 of 6. One cell's values scatter about the glass's.", "atoms_in_the_cell": {"Hf": 3, "La": 36, "N": 4, "O": 54}, "structure": {"method": "A learned potential's quench, last relaxed in r²SCAN+rVV10 by our DFT code.", "cubic_cell_side_angstrom": 11.854, "positions_angstrom": {"Hf": [[4.15, 7.59, 6.92], [1.49, 10.09, 8.33], [9.69, 5.38, 0.2]], "La": [[7.15, 9.96, 4.28], [2.55, 0.81, 2.19], [4.52, 9.77, 9.59], [6.21, 3.79, 6.93], [3.61, 9.77, 4.44], [2.59, 0.95, 6.74], [8.22, 2.65, 10.55], [9.81, 11.47, 10.37], [8.34, 4.78, 3.87], [2.0, 4.9, 1.06], [4.93, 6.08, 10.43], [8.97, 1.46, 5.14], [5.99, 3.69, 1.37], [1.55, 0.41, 10.8], [9.99, 5.0, 7.56], [5.99, 0.02, 0.63], [1.11, 7.0, 9.9], [10.29, 7.44, 3.59], [4.79, 1.79, 9.48], [0.81, 7.03, 6.25], [8.67, 7.87, 10.1], [5.28, 1.3, 4.42], [7.34, 7.39, 6.52], [10.2, 9.69, 7.2], [0.24, 3.54, 4.51], [2.66, 4.28, 7.98], [11.38, 1.32, 7.78], [7.31, 11.49, 7.77], [4.14, 6.02, 3.86], [0.11, 10.83, 4.1], [10.79, 2.11, 1.44], [0.2, 3.68, 10.33], [11.75, 9.05, 0.31], [3.22, 8.97, 0.96], [6.69, 7.47, 1.53], [9.24, 10.82, 1.7]], "N": [[11.36, 4.38, 0.69], [9.48, 0.23, 7.32], [0.05, 11.13, 9.29], [8.44, 0.73, 0.36]], "O": [[4.97, 8.35, 11.45], [6.98, 2.13, 8.52], [1.51, 2.92, 6.32], [10.43, 2.95, 6.36], [7.14, 6.39, 11.27], [5.87, 11.56, 10.01], [10.72, 7.01, 11.02], [4.4, 5.23, 0.75], [11.05, 9.27, 2.43], [4.57, 2.1, 6.8], [7.0, 2.99, 4.6], [4.9, 5.75, 6.18], [2.83, 7.49, 5.22], [2.17, 9.22, 10.18], [6.31, 5.51, 2.94], [2.19, 4.72, 3.39], [1.9, 2.3, 9.15], [8.55, 9.92, 9.08], [2.75, 6.67, 8.04], [2.03, 10.3, 2.68], [5.26, 11.03, 3.38], [8.04, 5.12, 6.25], [1.61, 7.28, 0.56], [9.91, 3.03, 3.45], [2.28, 5.08, 10.42], [5.55, 7.74, 8.42], [11.04, 5.68, 5.11], [0.38, 8.43, 8.04], [8.12, 7.62, 4.24], [5.94, 2.3, 11.36], [11.41, 8.73, 5.25], [5.43, 8.6, 5.52], [0.37, 5.22, 8.24], [10.62, 1.91, 10.05], [0.41, 1.31, 3.27], [4.82, 1.81, 2.16], [0.79, 11.14, 6.57], [7.21, 9.78, 1.74], [3.07, 0.34, 4.61], [9.6, 11.35, 4.0], [9.32, 7.28, 7.86], [1.44, 2.28, 0.49], [3.02, 11.59, 8.87], [4.88, 4.21, 8.94], [3.52, 11.4, 0.26], [9.08, 6.49, 1.79], [9.59, 4.61, 10.03], [8.03, 9.58, 6.4], [4.44, 8.02, 2.68], [9.58, 9.44, 11.62], [3.3, 9.44, 7.27], [11.51, 11.54, 0.45], [8.37, 3.88, 0.73], [6.96, 0.18, 5.49]]}}, "density": {"method": "The volume that VASP's r²SCAN+rVV10 gave after the learned potential's quench.", "known_error": "It was 4% from the measured density (root mean square) in 45 oxide glasses and dense films.", "g_per_cm3": 6.44}, "thermal_conductivity": {"method": "Calculated by the harmonic theory of Allen and Feldman, in r²SCAN+rVV10 without spin, by our plane-wave PAW DFT code. That relaxed the cell's atoms again at its volume, to 0.003 eV/Å, and found its force constants by perturbation theory, at 500 eV and Γ. They were interpolated to 4×4×4 wavevectors, with the long-ranged forces of the Born charges. A mode's diffusivity sums its couplings to the others by the heat flux, and we gave that sum's delta function a Gaussian's standard deviation of 0.79 meV, which is four spacings of the lower half of the modes. The modes have Bose–Einstein statistics, and the structure is frozen at every temperature. Anharmonicity, the long free paths of sound waves, any electrons' heat and a film's interfaces are left out.", "known_error": "It usually reads low, and it failed its check on films. For about 55 bulk oxide glasses at room temperature, it gave a median 0.8 of the measured value, and 0.65 to 1.1 for eight in ten. About a quarter of those were measured as diffusivities, which we multiplied by our own heat capacities. For 19 oxide and nitride films the median was 0.8 too, but that range was 0.5 to 1.6, and it predicted the changes between one laboratory's films no better than assuming none. In–Zn and In–Ga–Zn oxides read 0.45 to 0.75, and no oxide of Hf or Zr could be checked. Other temperatures are nearly unchecked, and the cold values can be much lower still, as Si₃N₄'s was at 100 K.", "at_300_k_w_per_m_k": 0.74, "along_x_y_and_z_at_300_k_w_per_m_k": [0.736, 0.78, 0.703], "by_temperature_w_per_m_k": {"100 K": 0.448, "150 K": 0.578, "200 K": 0.658, "250 K": 0.708, "300 K": 0.74, "400 K": 0.777, "500 K": 0.795, "600 K": 0.806}}, "dielectric_response": {"method": "Perturbation theory in r²SCAN+rVV10 by our DFT code, on a shifted 2×2×2 mesh, with the ions' part from the harmonic modes at Γ. One soft mode can dominate that part in a cell.", "known_error": "These weren't themselves checked against measurements. In 356 oxide cells both constants were a median 2% above those of a method in VASP, whose static constant erred by about 25% against measured oxides. That one was 1.6 to 1.8 times too high for five of nine films with much La or Zr, and only 0.4 to 0.6 of the four highest measured constants, those of Nb₂O₅, SrTa₂O₆, LaLuO₃ and a bismuth borate.", "electronic_dielectric_constant": 4.58, "static_dielectric_constant": 27.8, "mean_born_charges_e": {"Hf": 4.76, "La": 4.04, "N": -3.32, "O": -2.72}}, "notes_on_the_results": {"remarks": ["3 of the 6 melts showed Bragg peaks at first, and ended amorphous only when cooled again, faster."]}, "run_times": ["r²SCAN+rVV10 relaxation, perturbation theory with a field and Allen–Feldman sums in our DFT code (97 atoms): 791 s on 16 vCPUs (AMD EPYC)."]}